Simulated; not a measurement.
{"formula": "Sc2HfZrAs4", "space_group": "P2/m", "property": "orbital make-up of the electronic states", "method": {"name": "r²SCAN, with Löwdin's projections of the states", "program": "our DFT code", "known_error": "In our tests on 61 crystals, our DFT code and VASP agreed within 0.05 eV on a centre and 1 point on a share nine times in ten, but another choice of orbitals often changes a share by 10 to 60% of itself, and typically moves a centre by 0.1 eV, or by 0.3 for an early metal's d and 0.7 for a metal's p."}, "notes": ["Our DFT code projects the states on free atoms' orbitals, made orthogonal by Löwdin's method, and our own script averages over energy, so counts and shares are approximate.", "A shell's centre is the mean energy of the middle 80% of its filled states, over all its element's atoms, and its marks are the means around their 10% and 90% points. Its count includes its share of the bonds, so a formally empty shell has one too.", "Energies are from the Fermi level, and states are counted down to −17 eV. A shell may have gaps between its marks, so its centre is a mean and needn't be a level. Weight in a distant band can pull a mark far out, and the centre too.", "Densities of states are of both spins, and are converged to about 5%, except beside narrow peaks and in dips. Those at the Fermi level are averaged over about 0.1 eV, so beside a steep edge they take in its tail.", "The rest of the states lies in shells that aren't named, such as most elements' outer s, or in no orbital, as between the atoms. Most metals' empty p shells aren't projected on, so their neighbours' counts and shares take in part of that weight.", "The d shell of Sc is wide enough to take in part of the neighbours' states, so its weight in the filled states and at the Fermi level can be too high.", "These states are calculated without spin–orbit coupling, which would split Hf 5d."], "structure": {"cell": {"a": 6.655, "b": 3.842, "c": 6.69, "beta": 109.39}, "sites": [["Sc", "1a", 0, 0, 0], ["Sc", "1e", 0.5, 0.5, 0], ["Hf", "1f", 0, 0.5, 0.5], ["Zr", "1g", 0.5, 0, 0.5], ["As", "2m", 0.2477, 0, 0.7495], ["As", "2n", 0.2476, 0.5, 0.249]], "relaxed_in": "r²SCAN", "starting_structure": "a calculated one from the Alexandria database"}, "values": {"filled_shells": {"Sc 3d": {"electrons_per_atom": 1.9, "centre_eV": -3.13, "lower_mark_eV": null, "upper_mark_eV": -0.7}, "Hf 5d": {"electrons_per_atom": 3.0, "centre_eV": null, "lower_mark_eV": null, "upper_mark_eV": -0.8}, "Zr 4d": {"electrons_per_atom": 3.0, "centre_eV": -3.35, "lower_mark_eV": null, "upper_mark_eV": -0.5}, "As 4s": {"electrons_per_atom": 1.5, "centre_eV": -11.72, "lower_mark_eV": -12.5, "upper_mark_eV": -10.5}, "As 4p": {"electrons_per_atom": 3.9, "centre_eV": -3.72, "lower_mark_eV": -5.4, "upper_mark_eV": -2.2}}, "states_at_the_fermi_level_per_eV_per_atom": 0.42, "mean_states_per_eV_per_atom_in_ranges_from_the_fermi_level": {"−1.5 to 0 eV": 0.19, "−0.3 to 0 eV": 0.35, "0 to 0.3 eV": 0.41, "0 to 1.5 eV": 0.65}, "shares_at_the_fermi_level_percent": {"Zr 4d": 31, "Sc 3d": 28, "Hf 5d": 22, "As 4p": 13, "As 4s": 1, "the rest": 5}, "states_at_the_fermi_level_per_eV_per_atom_of_its_element": {"Sc 3d": 0.48, "Hf 5d": 0.76, "Zr 4d": 1.04, "As 4s": 0.007, "As 4p": 0.11}}, "ground_state": {"method": "r²SCAN", "program": "our DFT code", "energy_above_hull_meV_per_atom": 17, "magnetic_order": "none"}, "notes_on_the_results": {"notes": ["Part of Hf 5d lies far down, among the s bands, which pull its lower mark down to −9.4 eV, and can pull its centre too, which comes out at −3.74 eV, so neither is given as a value.", "Part of Sc 3d lies far down, among the s bands, which pull its lower mark down to −8.0 eV, so that isn't given as a value.", "Part of Zr 4d lies far down, among the s bands, which pull its lower mark down to −8.3 eV, so that isn't given as a value.", "Within 1.5 eV of the Fermi level the density of states, per eV and atom and averaged over about 0.1 eV, is highest (1.09) at the upper end of that range. Within 1.5 eV of the Fermi level it is lowest (0.10) at −1.25 eV."]}, "run_times": {"this_property": ["Our DFT code, r²SCAN single point with density of states (8 atoms, 324 k-points, 2,057-point k-mesh for the density of states): 35 s on 16 vCPUs (AMD EPYC)."]}}